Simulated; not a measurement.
{"formula": "C11H11NO4", "space_group": "P-1", "property": "effective masses", "method": {"name": "r²SCAN+rVV10 without spin–orbit coupling or phonons, as the bare bands' conductivity masses, averaged over each edge's carriers at 300 K", "program": "The DFT code and BoltzTraP2 26.3.1"}, "notes": ["A carrier's mass is the harmonic mean over directions.", "The distance to the next band is the least at one k-point, among the states within 0.1 eV of the edge.", "A density-of-states mass gives the effective density of states at 300 K, and can lie under the conductivity mass where a band isn't parabolic.", "Values are capped at 50 mₑ. A heavier mass is only rough, and the interpolation's noise can make it far too light.", "Coordinates of k are in the reciprocal axes of the conventional cell.", "The remaining notes are on the crystal's structure and ground state.", "In a crystal of molecules, the gap in r²SCAN+rVV10 was typically 35 to 45% narrower than by G₀W₀ in our tests."], "caution": "Some of these results are doubtful; see the notes after them.", "values": {"electron_mass_mₑ": 21, "electron_masses_by_direction_mₑ": {"at 15° from the normal to the ab plane": 13, "at 6° from a": 19, "at 18° from b": "over 50"}, "electron_density_of_states_mass_mₑ": 15, "effective_density_of_conduction_states_at_300_K_per_cm3": 1.4e+21, "conduction_bottom_at": "near k = (0.25, 0.2, 0.08)", "distance_to_the_next_conduction_band_eV": 0.01, "hole_mass_mₑ": 7.7, "hole_masses_by_direction_mₑ": {"along a": 2.8, "at 3° from the normal to the ab plane": 46, "at 12° from b": "over 50"}, "hole_density_of_states_mass_mₑ": 9.3, "effective_density_of_valence_states_at_300_K_per_cm3": 7.2e+20, "valence_top_at": "near k = (0.01, 0.32, 0.18)", "distance_to_the_next_valence_band_eV": 0.3}, "structure": {"cell": {"a": 6.506, "b": 7.769, "c": 9.5, "alpha": 75.56, "beta": 87.7, "gamma": 78.25}, "sites": [["C", "2i", 0.1804, 0.3605, 0.2301], ["C", "2i", 0.1793, 0.3517, 0.376], ["C", "2i", 0.2116, 0.2031, 0.0249], ["C", "2i", 0.2138, 0.2008, 0.1813], ["C", "2i", 0.2074, 0.1647, 0.631], ["C", "2i", 0.2103, 0.1825, 0.4792], ["C", "2i", 0.2382, 0.9949, 0.723], ["C", "2i", 0.2474, 0.0247, 0.4253], ["C", "2i", 0.2774, 0.8366, 0.6715], ["C", "2i", 0.2854, 0.8495, 0.522], ["C", "2i", 0.3104, 0.6536, 0.7749], ["H", "2i", 0.06, 0.1799, -0.0042], ["H", "2i", 0.1593, 0.4888, 0.1496], ["H", "2i", 0.1569, 0.4756, 0.4129], ["H", "2i", 0.1837, 0.2855, 0.672], ["H", "2i", 0.2334, 0.3345, 0.9593], ["H", "2i", 0.2343, 0.9775, 0.8397], ["H", "2i", 0.2753, 0.9243, 0.239], ["H", "2i", 0.3351, 0.0967, 0.0014], ["H", "2i", 0.3219, 0.7357, 0.0525], ["H", "2i", 0.3496, 0.5987, 0.5629], ["H", "2i", 0.4449, 0.6647, 0.199], ["O", "2i", 0.2929, 0.6389, 0.9079], ["O", "2i", 0.3267, 0.7048, 0.468], ["O", "2i", 0.3327, 0.7618, 0.1472], ["O", "2i", 0.3543, 0.5179, 0.7164], ["N", "2i", 0.2475, 0.0412, 0.279]], "relaxed_in": "r²SCAN+rVV10", "starting_structure": "a measured one from the Crystallography Open Database"}, "ground_state": {"method": "r²SCAN+rVV10", "program": "dft", "energy_above_hull_meV_per_atom": 146, "magnetic_order": "none"}, "notes_on_the_results": {"notes": ["Electrons, whose edge lies at a point near k = (0.25, 0.2, 0.08): 13.3 mₑ at 15° from the normal to the ab plane, 18.7 at 6° from a and 65 at 18° from b, with a harmonic mean of 20.8. Their density-of-states mass, with all bands and valleys, is 14.8 mₑ. At the edge's own wavevector, the next band lies 0.19 eV higher. Among the states within 0.1 eV of the edge, that vertical distance falls to about 0.01 eV.", "Holes, whose edge lies at a point near k = (0.01, 0.32, 0.18): 2.80 mₑ along a, 46.0 at 3° from the normal to the ab plane and 93 at 12° from b, with a harmonic mean of 7.69. Their density-of-states mass, with all bands and valleys, is 9.34 mₑ. At the edge's own wavevector, the next band lies 0.48 eV lower. Among the states within 0.1 eV of the edge, that vertical distance falls to about 0.30 eV.", "HSE06 puts the valence top at zone-boundary point k = (0, 0.5, 0), so the holes' masses may differ from these."], "on_the_method": {"known_error": "We have no test on crystals of molecules or on bands as narrow as its electrons' and holes', whose masses depend strongly on the functional, and whose real carriers often hop as small polarons."}}, "run_times": {"this_property": ["r²SCAN+rVV10 single point with band energies, 6 runs (54 atoms, 24 k-points): from 6 s (bands at 2 k-points) to 33 s (bands at 320 k-points) on 16 vCPUs (AMD EPYC), summing to 2.2 min.", "BoltzTraP2, band interpolation and Boltzmann transport (54 atoms, 4 bands, 436 irreducible k-points): 6 s on 4 vCPUs (AMD EPYC).", "Together these used 36 vCPU-minutes."]}}